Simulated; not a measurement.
{"formula": "BaPdGe", "space_group": "P2_13", "property": "vacancy", "of": {"defect": "Ba vacancy", "charge": 0}, "method": {"name": "r²SCAN supercell, relaxed in a fixed cell", "program": "dft", "known_error": "In 25 pure metals the vacancy's energy was 0.3 eV from the measured one on average and up to 1.1 eV off; no alloy or metallic compound was checked, and of magnetic compounds only two oxides, whose O vacancies were 0.3 and 0.9 eV too high."}, "notes": ["It is in a supercell of 48 atoms that repeats every 11.8 Å.", "In the compound the chemical potential of Ba is at most its element's, and wherever it is lower, the vacancy costs less by as much."], "caution": "The crystal's structure or ground state is in some doubt; see the notes after the results.", "values": {"formation_energy_with_its_atom_put_in_its_element_eV": 3.32, "the_same_with_no_atom_moved_eV": 3.5, "element_as": "bcc Ba (space group Im-3m)", "change_of_net_moment_muB": 0.0}, "structure": {"cell": {"a": 6.806}, "sites": [["Ba", "4a", 0.1126, 0.1126, 0.1126], ["Pd", "4a", 0.8424, 0.8424, 0.8424], ["Ge", "4a", 0.409, 0.409, 0.409]], "relaxed_in": "r²SCAN", "starting_structure": "a calculated one, made by putting other elements into a structure from the Materials Project or the Crystallography Open Database and relaxing it with the learned potential PET-OMat"}, "ground_state": {"method": "r²SCAN", "program": "dft", "energy_above_hull_meV_per_atom": 0, "magnetic_order": "none"}, "notes_on_the_results": {"notes": ["Relaxing moves the nearest atoms: 4 Pd by between 0.06 Å inwards and 0.05 Å outwards; 7 Ge by between 0.08 Å inwards and 0.03 Å outwards.", "A learned potential (PET-OMat) gave DFT its first guess, and found no other low minimum by pushing the atoms around this vacancy.", "The remaining notes are on the crystal's structure and ground state.", "Learned potentials relaxed some other structures of this formula and put them higher, and DFT didn't calculate them, so one may still be lower."]}, "run_times": {"this_property": ["The learned potential PET-OMat, relaxations of a supercell with a vacancy (47 atoms, 1 defect position): 22 s on 16 vCPUs (AMD EPYC).", "r²SCAN relaxation in a fixed cell, 2 runs (3×3×3 k-mesh, 4 steps): 32 s (47 atoms) and 48 s (48 atoms) on 16 vCPUs (AMD EPYC).", "r²SCAN single point, 4 runs (47 atoms): from 28 s (3×3×3 k-mesh) to 76 s (5×5×5 k-mesh) on 16 vCPUs, summing to 3.8 min.", "r²SCAN single point, 2 runs (12 atoms): 15 s (108 k-points) and 30 s (500 k-points) on 4 vCPUs (Intel Xeon).", "Together these used 92 vCPU-minutes.", "Its runs, timed or not, include those on the perfect crystal, but not any shared ones behind its element's energy."]}}